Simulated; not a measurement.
{"material": "amorphous Sb₂₈Te₇₂", "family": "infrared chalcogenide glasses", "design": {"base": "Te", "second": "Sb", "second_percent": 28, "third": null, "third_percent": 0, "fourth": null, "fourth_percent": 0}, "nominal_atomic_percent": {"Sb": 28.0, "Te": 72.0}, "method": "One cell of this glass, which learned potentials quenched from the melt and DFT then relaxed. One cell's values scatter about the glass's. The melts were cooled under a load, which was chosen to bring six trial glasses near their measured densities. So fast a quench leaves more disorder than a real glass has, and the composition may really crystallise or unmix. VASP then calculated the cells in r²SCAN+rVV10 at one k-point, without spin. A cell counts as relaxed if no force is over 0.15 eV/Å. A learned potential proposes how the ions follow a strain or a field, and directions in which it slides are pinned. That can leave one cell's modulus a fifth too high. The moduli are Voigt's averages, an upper bound. Neighbours are counted within 0.4 Å of the sum of their covalent radii but not across four-membered rings, and their means are over the atoms. The mean bond length averages each kind of bond's median. The formation energy is from the elements' crystals and molecules, whose runs had their own cutoff and k-meshes, with no correction. The electrons' responses are plain r²SCAN's. The spectrum is of independent electrons on a finer mesh, with the empty bands raised by HSE06's shift. Tauc's line is fitted where α is 100,000 to 400,000 per cm. The index is at 1550 nm, from that spectrum alone. The index leaves out the defects' absorption, below the Tauc gap or under 0.25 eV in r²SCAN. A nearly gapless cell's index can be a fifth from the others'.", "check_against_measurements": {"summary": "Against measurements on chalcogenide films and glasses, this method's mean error, and its root-mean-square error in a change, were: density 3% low and 4% (32 cases, and 1 with no value); Young's modulus 14% low and 20% (32 cases); index 7% high and 11% (18 cases); dielectric constant κ 4% high and 24% (8 cases, and 2 with no value); Tauc gap 22% low and 29% (27 cases). Over amorphous materials of all sorts, they were 1% high and 2% for 50 bond lengths, and 1% high and 13% for 53 coordination numbers. Between like materials the Tauc gap did no better than predicting no change. There were too few cases to judge dielectric constant κ. No formation energy or thermal conductivity was compared.", "properties": {"density": {"bar": "met", "least_change_taken_as_resolved": "10%"}, "Young's modulus": {"bar": "missed, with an error in a change of 20%, against a bar of 13% and 44% for predicting no change", "least_change_taken_as_resolved": "22%"}, "refractive index": {"bar": "missed, with an error in a change of 11%, against a bar of 3.5% and 22% for predicting no change", "least_change_taken_as_resolved": "13%"}, "mean bond length": {"bar": "missed, with an error in a change of 2.7% among films, against a bar of 2% and 22% for predicting no change", "least_change_taken_as_resolved": "4%"}, "mean coordination number": {"bar": "missed, with an error in a change of 13% (15% among films), against a bar of 10% and 69% for predicting no change", "least_change_taken_as_resolved": "17%"}}, "failed": {"Tauc gap, between like materials": "an error in a change of 29%, against a bar of 9% and 24% for predicting no change"}}, "atoms_in_the_cell": {"Sb": 28, "Te": 72}, "density_g_per_cm3": 5.851, "youngs_modulus_gpa": 18.677, "mean_coordination": 2.68, "mean_bond_length_angstrom": 2.903, "formation_energy_ev_per_atom": 0.036, "refractive_index": 4.959, "tauc_gap_ev": 0.648, "bulk_modulus_gpa": 18.096, "shear_modulus_gpa": 7.032, "hse06_gap_between_levels_at_gamma_ev": 0.292, "failures": ["It gave no response to a field. Its gap in r²SCAN is under 0.25 eV, which is too narrow for a finite field."], "structure_from_the_learned_potential": {"cubic_cell_side_angstrom": 15.044, "positions_angstrom": {"Sb": [[0.706, 13.392, 6.346], [4.198, 6.543, 3.971], [11.479, 7.561, 0.672], [3.976, 11.354, 5.804], [12.165, 2.576, 5.3], [14.785, 5.957, 5.987], [5.111, 8.23, 8.457], [10.609, 12.66, 7.013], [1.578, 10.417, 9.251], [9.902, 1.524, 14.332], [11.074, 0.232, 10.471], [1.321, 3.537, 2.86], [5.51, 0.168, 1.979], [12.448, 13.327, 14.9], [4.015, 5.762, 12.689], [8.994, 9.87, 13.171], [1.188, 3.46, 9.938], [8.437, 3.202, 8.677], [0.04, 7.545, 2.185], [7.006, 0.086, 5.81], [7.268, 9.03, 5.196], [4.436, 1.534, 9.689], [3.655, 11.821, 13.795], [13.861, 0.323, 2.223], [8.689, 5.558, 13.228], [6.066, 9.153, 0.62], [12.822, 5.844, 9.74], [10.119, 14.503, 3.444]], "Te": [[5.965, 2.73, 7.289], [13.526, 4.618, 3.793], [2.369, 6.193, 1.438], [9.927, 5.036, 0.728], [0.846, 13.464, 0.424], [2.836, 12.767, 8.194], [13.811, 3.972, 7.807], [9.096, 12.654, 9.443], [12.797, 10.34, 1.133], [6.007, 6.483, 1.572], [5.609, 5.345, 10.384], [6.368, 6.468, 6.055], [5.023, 9.635, 3.557], [8.505, 10.061, 10.305], [13.617, 10.109, 12.462], [10.811, 7.705, 12.751], [11.545, 11.95, 12.55], [11.38, 3.024, 10.357], [3.599, 12.843, 1.41], [8.944, 9.518, 1.509], [6.637, 12.514, 1.765], [3.869, 9.488, 10.825], [0.682, 11.789, 11.76], [8.544, 7.188, 3.028], [11.486, 2.014, 2.511], [0.663, 9.956, 0.811], [9.718, 13.432, 0.803], [2.336, 1.588, 7.745], [8.652, 0.319, 12.079], [1.824, 7.241, 11.401], [11.093, 3.891, 13.132], [0.527, 1.085, 4.286], [14.143, 11.259, 7.283], [6.3, 10.642, 7.55], [10.497, 6.246, 7.125], [9.704, 4.081, 5.54], [2.852, 8.774, 6.741], [2.93, 3.227, 12.31], [12.837, 13.377, 4.133], [1.417, 11.698, 4.074], [6.491, 12.368, 13.867], [12.552, 0.692, 13.429], [2.285, 4.786, 5.828], [5.087, 3.752, 3.893], [5.482, 12.629, 10.835], [0.295, 9.369, 5.004], [14.081, 8.138, 8.732], [0.416, 0.662, 11.352], [14.725, 0.167, 8.675], [10.409, 9.712, 6.82], [6.05, 0.857, 14.179], [3.071, 14.379, 11.412], [11.951, 10.275, 3.798], [14.949, 2.785, 0.456], [7.147, 2.988, 11.243], [1.671, 0.889, 14.383], [11.475, 9.227, 9.324], [7.265, 3.233, 15.011], [11.527, 7.473, 3.786], [14.666, 5.143, 11.803], [6.338, 14.612, 9.037], [8.596, 6.075, 9.22], [2.199, 5.978, 8.701], [3.863, 2.852, 1.59], [13.866, 6.269, 15.035], [7.811, 1.476, 3.351], [12.996, 12.928, 9.256], [4.441, 14.452, 4.86], [8.428, 12.483, 5.012], [6.733, 8.121, 13.017], [3.241, 9.102, 14.634], [10.081, 0.559, 7.709]]}}, "structure_relaxed_by_dft": {"cubic_cell_side_angstrom": 15.29, "positions_angstrom": {"Sb": [[0.844, 13.685, 6.603], [4.312, 6.496, 3.977], [11.759, 7.857, 0.884], [3.868, 11.371, 5.96], [12.473, 2.706, 5.337], [15.144, 5.993, 6.234], [4.748, 8.237, 8.484], [10.796, 12.872, 7.24], [1.348, 10.593, 9.46], [10.064, 1.554, 14.535], [11.18, 0.299, 10.673], [1.572, 3.496, 2.749], [5.601, 0.33, 1.907], [12.414, 13.485, 15.057], [4.163, 6.043, 12.996], [9.186, 9.973, 13.163], [1.381, 3.611, 10.318], [8.323, 3.211, 8.932], [0.488, 7.609, 1.948], [7.286, 0.096, 5.887], [7.252, 9.106, 5.269], [4.189, 1.416, 9.608], [4.104, 12.174, 14.216], [14.229, 0.273, 2.074], [9.103, 5.787, 13.363], [6.269, 9.242, 0.763], [13.007, 5.769, 9.902], [10.44, 14.806, 3.54]], "Te": [[5.935, 2.718, 7.318], [13.992, 4.656, 3.956], [2.71, 6.15, 1.033], [10.127, 5.195, 0.674], [0.857, 13.88, 15.194], [2.885, 12.806, 8.411], [14.191, 3.985, 8.001], [9.085, 12.872, 9.551], [13.208, 10.523, 1.238], [6.246, 6.39, 1.764], [5.658, 5.506, 10.546], [6.313, 6.523, 6.094], [5.012, 9.713, 3.638], [8.436, 10.268, 10.383], [13.975, 10.481, 12.913], [11.093, 7.85, 12.864], [11.696, 12.047, 12.662], [11.366, 3.105, 10.492], [3.331, 13.389, 1.413], [9.002, 9.626, 1.735], [6.188, 12.889, 2.592], [3.885, 9.655, 10.933], [0.684, 12.134, 11.871], [8.589, 7.192, 3.13], [11.875, 2.039, 2.557], [0.983, 10.13, 0.745], [9.821, 13.857, 0.907], [2.356, 1.225, 7.387], [8.789, 0.337, 12.285], [2.03, 7.535, 11.749], [11.346, 3.923, 13.317], [0.946, 0.919, 3.944], [14.319, 11.564, 7.649], [6.166, 10.647, 7.605], [10.736, 6.178, 7.403], [10.026, 4.185, 5.563], [2.529, 8.96, 6.794], [3.124, 3.472, 12.683], [13.146, 13.61, 4.126], [1.249, 11.82, 4.155], [6.828, 12.037, 15.041], [12.791, 0.58, 13.633], [2.459, 4.938, 6.315], [4.759, 3.585, 4.019], [5.496, 13.007, 11.08], [15.098, 9.677, 5.0], [14.079, 8.215, 8.913], [0.422, 0.872, 11.385], [15.072, 0.266, 8.662], [10.495, 9.91, 6.852], [6.138, 0.755, 14.408], [3.1, 14.638, 11.504], [12.368, 10.486, 3.936], [15.16, 2.836, 0.465], [6.931, 3.126, 11.433], [1.658, 1.173, 14.4], [11.416, 9.14, 9.359], [7.551, 3.058, 15.284], [11.813, 7.659, 3.803], [14.982, 5.164, 11.969], [6.259, 14.87, 9.122], [8.504, 6.102, 9.233], [2.243, 6.212, 8.901], [4.075, 3.027, 1.359], [14.085, 6.5, 0.031], [7.994, 1.436, 3.403], [13.159, 13.336, 9.45], [4.782, 14.46, 4.817], [8.714, 12.786, 5.14], [6.898, 8.214, 13.394], [3.452, 9.43, 14.764], [10.136, 0.488, 7.941]]}}, "run_times": ["melt and quench on a learned NEP in LAMMPS, and an anneal on PET-MAD-S 1.6, 6 runs (100 atoms): 712 to 1,167 s each on 4 vCPUs (AMD EPYC, Intel Xeon).", "r²SCAN+rVV10 relaxation in VASP, 5 runs (100 atoms): 915 to 1,919 s each on 16 vCPUs (AMD EPYC, Intel Xeon).", "a step, with no result, 4 runs: 65 to 95 s each on 16 vCPUs (Intel Xeon).", "r²SCAN+rVV10 elastic constants in VASP, 5 runs (100 atoms): 1,062 to 1,438 s each on 16 vCPUs (AMD EPYC, Intel Xeon).", "HSE06 levels in VASP, 4 runs (100 atoms): 155 to 269 s each on 16 vCPUs (AMD EPYC, Intel Xeon).", "r²SCAN optical spectrum in VASP, 4 runs (100 atoms): 455 to 695 s each on 16 vCPUs (AMD EPYC, Intel Xeon)."]}